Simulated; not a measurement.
{"formula": "ScSn2", "space_group": "Cmmm", "property": "plasma frequency and Fermi velocity", "method": {"name": "r²SCAN", "program": "The DFT code and BoltzTraP2 26.3.1", "known_error": "In our tests on 28 metals, its plasma frequencies missed the measured ones by 13% in the median and were mostly too high, most of all in the magnets Fe and FeSn, at 1.7 and 2.6 times the measured."}, "notes": ["BoltzTraP2 interpolated the bands from 654 irreducible k-points. The sums over the Fermi surface are at 300 K, without spin–orbit coupling. The plasma frequency is Drude's, unscreened. All electrons are taken to have one mean free path λ, which isn't calculated. Correlations that make electrons heavier are left out."], "structure": {"cell": {"a": 4.279, "b": 15.718, "c": 4.238}, "sites": [["Sc", "4i", 0, 0.3539, 0], ["Sn", "2a", 0, 0, 0], ["Sn", "2c", 0.5, 0, 0.5], ["Sn", "4j", 0, 0.1856, 0.5]], "relaxed_in": "r²SCAN", "starting_structure": "a calculated one from the Alexandria database"}, "values": {"plasma_frequency_eV": 4.38, "rms_fermi_velocity_1e5_m_per_s": 6.73, "resistivity_times_mean_free_path_1e-16_ohm_m2": 18.5, "lowest_plasma_frequency_eV": 4.06, "highest_plasma_frequency_eV": 4.61, "resistivity_times_mean_free_path_along_best_axis_1e-16_ohm_m2": 17.3, "resistivity_times_mean_free_path_along_worst_axis_1e-16_ohm_m2": 20.9}, "ground_state": {"method": "r²SCAN", "program": "dft", "energy_above_hull_meV_per_atom": 44, "magnetic_order": "none"}, "notes_on_the_results": {"notes": ["The plasma frequency is 4.61 eV along a, 4.46 along c and 4.06 along b, with a root mean square of 4.38. On their own k-mesh, these sums have 0.39 states per eV and atom at the Fermi level.", "The resistivity times λ is 17.3 × 10⁻¹⁶ Ω m² along a, 17.9 along c and 20.9 along b, with a harmonic mean of 18.5.", "The remaining notes are on the crystal's structure and ground state.", "The crystal lies 44 meV per atom above another structure of this formula, a measured one (COD 2003934) in space group I4_1/amd."]}, "run_times": {"this_property": ["r²SCAN single point with band energies (6 atoms, 320 k-points, bands at 102 k-points): 21 s on 4 vCPUs (Intel Xeon).", "r²SCAN single point with band energies, 4 runs (6 atoms, 320 k-points): from 5 s (bands at 264 k-points) to 13 s (bands at 320 k-points) on 16 vCPUs, summing to 32 s.", "BoltzTraP2, band interpolation and Boltzmann transport, 3 runs (6 atoms, 3 bands): from 6 s (102 irreducible k-points) to 7 s (264 irreducible k-points) on 4 vCPUs (AMD EPYC), summing to 19 s.", "Together these used 11 vCPU-minutes."]}}